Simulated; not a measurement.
{"formula": "Bi2TeSe2", "space_group": "R-3m", "property": "core-level binding energy in X-ray photoemission", "of": {"line": "Te 3d5/2"}, "method": {"name": "HSE06 without the valence electrons' spin–orbit coupling, with a core electron taken out of one atom in a supercell of 45 atoms, and the valence electrons relaxed (ΔSCF)", "program": "dft", "known_error": "In our tests without moments, this calculation in HSE06 put 15 measured lines of elements past Ti too low by 0.4 to 2.8 eV, so only differences between one element's crystals should be set against measurements."}, "notes": ["The hole leaves the supercell charged. The DFT code adds 0.10 eV for its periodic images, with the electrons' permittivity of 13.1 to 21.6 that it gives in r²SCAN.", "Counted from the valence band's top, an energy tells as much of that top as of the atom's charge, and a spectrum that is counted from the Fermi level would lie higher.", "If the valence band's top is mainly of the p states of Te, spin–orbit coupling would raise it, and the energy with it, by tenths of an eV.", "The energies are the calculation's own, with no measured line to set their scale. In the supercell, the DFT code's search for a lower state of the electrons was off. Satellites, vibrations and surfaces are left out.", "The remaining notes are on the crystal's structure and ground state.", "The ground state's two gaps alone don't show whether spin–orbit coupling has inverted the bands.", "Without spin–orbit coupling, the gap in r²SCAN+rVV10 of a compound of Pb, Bi or Po can be far wider than the real one, as it is in PbTe and Bi₂Te₃.", "With spin–orbit coupling a gap in r²SCAN+rVV10 is usually too narrow, unless the bands are inverted, so it needn't be nearer the real one than the gap without."], "caution": "The crystal's structure or ground state is in some doubt; see the notes after the results.", "values": {"binding_energy_from_the_valence_band_top_eV": 568.64, "counted_from": "the valence band's top"}, "structure": {"cell": {"a": 4.236, "c": 29.873}, "sites": [["Bi", "6c", 0, 0, 0.4043], ["Te", "3a", 0, 0, 0], ["Se", "6c", 0, 0, 0.2122]], "relaxed_in": "r²SCAN+rVV10", "starting_structure": "a calculated one from the Materials Project"}, "ground_state": {"method": "r²SCAN+rVV10", "program": "dft", "energy_above_hull_meV_per_atom": 41, "magnetic_order": "none"}, "notes_on_the_results": {"notes": ["The same calculation in plain r²SCAN gives 571.52 eV. Part of that difference is the core's own, and alike in all of the element's crystals.", "The remaining notes are on the crystal's structure and ground state.", "Another structure of this formula, one from the Materials Project in space group R3m, lies 40 meV per atom below the crystal."]}, "run_times": {"this_property": ["HSE06 single point (5 atoms, 54 k-points): 13 s on 16 vCPUs (AMD EPYC).", "r²SCAN DFPT permittivity and Born charges with their ground state (5 atoms, 338 k-points, 1,352-point k-mesh for the density and further k-points of its own for the field's response): 37 s on 16 vCPUs (AMD EPYC).", "pydefect, image-charge correction: 2 s on 4 vCPUs (AMD EPYC).", "HSE06 ΔSCF core-level binding energy from a ground state and a spin-polarised core-hole run (45 atoms, 6 k-points): 44 min on 32 vCPUs (Intel Xeon).", "r²SCAN+rVV10 single point (5 atoms, 54 k-points): 5 s on 4 vCPUs (AMD EPYC).", "r²SCAN single point (5 atoms, 54 k-points): 5 s on 4 vCPUs (AMD EPYC).", "r²SCAN ΔSCF core-level binding energy from a ground state and a spin-polarised core-hole run (45 atoms, 6 k-points): 78 s on 16 vCPUs (AMD EPYC).", "Together these used 24 vCPU-hours."]}}